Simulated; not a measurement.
{"formula": "RbInH2", "space_group": "Cmcm", "property": "effective masses", "method": {"name": "r²SCAN without spin–orbit coupling or phonons, as the bare bands' conductivity masses, averaged over each edge's carriers at 300 K", "program": "The DFT code and BoltzTraP2 26.3.1", "known_error": "In our tests against HSE06 with spin–orbit coupling, r²SCAN's mean masses were 8% off for the electrons of 12 semiconductors and 13% off for the holes of nine, which were mostly too light."}, "notes": ["A carrier's mass is the harmonic mean over directions.", "The distance to the next band is the least at one k-point, among the states within 0.1 eV of the edge.", "Coordinates of k are in the reciprocal axes of the conventional cell.", "The remaining notes are on the crystal's structure and ground state.", "The gap in r²SCAN is typically 20 to 30% too narrow, by our tests."], "values": {"electron_mass_mₑ": 0.14, "electron_masses_by_direction_mₑ": {"along c": 0.053, "along b": 0.6, "along a": 0.9}, "electron_density_of_states_mass_mₑ": 0.3, "effective_density_of_conduction_states_at_300_K_per_cm3": 4e+18, "conduction_bottom_at": "zone-boundary point k = (0, 1, 0)", "distance_to_the_next_conduction_band_eV": 0.64, "hole_mass_mₑ": 0.27, "hole_masses_by_direction_mₑ": {"along c": 0.092, "along a": 13, "along b": 28}, "hole_density_of_states_mass_mₑ": 2.2, "effective_density_of_valence_states_at_300_K_per_cm3": 8.4e+19, "valence_top_at": "Γ", "distance_to_the_next_valence_band_eV": 1.61}, "structure": {"cell": {"a": 5.803, "b": 12.96, "c": 5.065}, "sites": [["Rb", "4c", 0, 0.1507, 0.25], ["In", "4c", 0, 0.4488, 0.25], ["H", "8g", 0.2364, 0.3555, 0.25]], "relaxed_in": "r²SCAN", "starting_structure": "a calculated one from the Open Quantum Materials Database"}, "ground_state": {"method": "r²SCAN", "program": "dft", "energy_above_hull_meV_per_atom": 0, "magnetic_order": "none"}, "run_times": {"this_property": ["r²SCAN single point with band energies, 2 runs (8 atoms, 48 k-points): 6 s (bands at 58 k-points) and 11 s (bands at 97 k-points) on 4 vCPUs (AMD EPYC).", "r²SCAN single point with band energies, 4 runs (8 atoms, 48 k-points): from 7 s (bands at 249 k-points) to 8 s (bands at 320 k-points) on 16 vCPUs (AMD EPYC), summing to 31 s.", "BoltzTraP2, band interpolation and Boltzmann transport (8 atoms, 2 bands, 631 irreducible k-points): 30 s on 4 vCPUs (AMD EPYC).", "Together these used 11 vCPU-minutes."]}}